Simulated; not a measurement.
{"material": "amorphous SiO₂/largely crystalline HfO₂ with an oxide layer of 50% Dy and 50% Ra, at 3.6×10¹⁴ cations/cm²", "family": "thinner and thicker dipole layers between amorphous silica and largely crystalline hafnia", "design": {"dopant": "Ra", "codopant": "Dy", "share": 50, "cations": 4}, "added_cations_1e14_per_cm2": {"Dy": 1.81, "Ra": 1.81}, "method": "Learned potentials made this structure. NEP89 quenched the two films, and PET-MAD relaxed them, and then, with every mass set to 25 u, melted the middle of the stack at 5000 K, held it at 3200 K for 4.5 ps, cooled it to 1400 K in 9 ps and then to 100 K, and relaxed it. r²SCAN in our DFT code at 500 eV (PAW, Γ point, dipole correction) then relaxed it for up to 12 steps, towards 0.12 eV/Å. Atoms tagged 0 stayed where the potentials put them, and those tagged 2 moved as one body. The undoped stacks' and crystalline oxides' values were calculated beforehand in our DFT code, with the same PAW files. A threshold shift is the vacuum step of a blank, which is the same stack with a layer of HfO₂, less this stack's. The learned potential is poor for open 4f shells, so it melted Y in place of Dy, and only the DFT relaxation tells the two apart. There Dy is trivalent, with its 4f electrons held in the core, so their levels are left out of the gap. The blank's layer has as many cations as this one. What HSE06 adds to the blank is taken from a blank with eight. No cell was tested for whether bonds still join the silica to the hafnia.", "check_against_measurements": "At this dose the method failed its check. With La, Al and Y, mean shifts from the blank were 0.165 V off, where predicting no shift gives 0.166, though the three came out in the measured order. From the stack with no layer, which wasn't the check's zero, they were 0.05 V off. The measured values were interpolated or scaled from other doses, and the other elements and quantities are unchecked at this one. Measured with Dy alone, in other stacks: about −0.25 V from a 1 nm cap, of which an unknown share reached the interface (Van Elshocht et al., Journal of Vacuum Science and Technology B 27, 209, 2009). No measured shift was compared for Ra.", "limits": "There is no silicon channel, gate metal or fixed charge, and the layer was put at the interface by hand. The potentials have no explicit long-range electrostatics. PET-MAD's energies favour large dipoles more than r²SCAN's do, so it probably exaggerates differences between layers. The slab's free faces can set its gap. The melt's height is fixed by an assumed volume for each oxide, which the added thickness mostly repeats.", "note": "This is one small glass. Its step scatters from glass to glass by 0.6 to 1.2 V, depending on the layer, so only the mean of many is a prediction. A state's shares are as our DFT code divides it among the atoms, and another division would give other shares.", "caution": "Some of these results are doubtful; see the notes after them.", "zero_of_the_shifts": "The blank only adds HfO₂ to HfO₂, which should shift nothing, yet its vacuum step lies 0.21 ± 0.05 V from that of the stack with no layer, for an unknown cause. So the zero of these shifts is unsure by about that much, and those from the blank were mostly more negative than the measured ones.", "threshold_shift_of_all_cells_V": {"mean": -0.518, "standard_error": 0.079, "cells": 128, "mean_from_the_stack_with_no_layer": -0.305}, "r2SCAN": {"vacuum_step_hafnia_less_silica_eV": -0.346, "slab_gap_eV": 4.109, "highest_filled_state_shares": {"O": 0.95, "Si": 0.0, "Hf": 0.05, "Dy": 0.0, "Ra": 0.0}, "lowest_empty_state_shares": {"O": 0.59, "Si": 0.09, "Hf": 0.14, "Dy": 0.03, "Ra": 0.14}, "threshold_shift_V": -1.065, "largest_force_left_eV_per_angstrom": 0.17, "dopants": {"Dy": {"effective_coordination_number": 4.03, "oxygen_bond_angstrom": 2.16, "share_of_its_oxygens_on_Si": 0.62, "share_of_its_oxygens_on_Hf": 0.5}, "Ra": {"effective_coordination_number": 5.1, "oxygen_bond_angstrom": 2.746, "share_of_its_oxygens_on_Si": 0.58, "share_of_its_oxygens_on_Hf": 0.42}}, "Si_O_Si_bridges": 45, "oxygens_on_one_Si": 6, "O_O_bonds": 0}, "structure_from_the_learned_potentials": {"cell_angstrom": [10.5, 10.5, 28.0], "elements": "O Si O Si O O Si Si O Si O Si O O O O Si O O O O Si Si O O O Si O O O O O Si O O O O Si O O O O Si O O Si Si Si O O O Si O O Si O O O O O O Si Si O O O O O Si Si Si Si O Hf O O Hf O O O Hf Hf O O O Hf O Hf O Hf O O Hf O O O O Hf O O O O O Hf Hf O O Hf Hf O O Hf Hf O Hf O O Hf O O O O O O O O Hf O Hf O Hf O O O O O O Hf O O O Hf Hf Hf Dy O Ra Dy O O O Ra O", "tags": "001110000111110001010111100110010101011101101011111100110110000000000011112222222112121111212222121111112121222222222121111222211122121211112111111111111", "positions_angstrom": [[10.264, 2.8, 5.403], [2.263, 7.018, 6.948], [2.84, 7.216, 13.417], [7.942, 2.534, 10.995], [3.516, 8.335, 10.939], [3.798, 2.827, 8.192], [10.419, 5.594, 7.443], [8.931, 3.667, 5.912], [3.517, 6.931, 5.944], [3.412, 8.436, 12.574], [4.431, 0.943, 10.013], [3.723, 2.367, 9.751], [4.123, 3.889, 15.156], [6.182, 9.434, 10.658], [2.628, 7.058, 8.528], [5.298, 7.05, 7.768], [6.586, 6.3, 8.361], [1.216, 1.552, 12.965], [7.691, 7.498, 8.426], [8.787, 6.401, 10.523], [1.378, 5.684, 6.764], [1.016, 10.435, 12.685], [6.417, 8.615, 12.054], [9.165, 2.576, 9.918], [10.37, 9.897, 13.671], [4.754, 1.205, 6.251], [3.985, 2.627, 6.588], [6.865, 1.545, 10.193], [0.669, 10.345, 11.104], [5.816, 10.239, 8.222], [1.142, 0.468, 6.033], [5.0, 8.771, 12.942], [9.658, 3.0, 8.473], [3.744, 2.23, 13.038], [2.437, 2.69, 6.04], [2.252, 4.096, 12.354], [10.167, 6.987, 8.22], [7.357, 5.743, 11.012], [4.343, 3.65, 10.546], [7.6, 9.307, 12.858], [7.506, 3.908, 5.126], [1.111, 7.915, 10.352], [5.902, 0.283, 9.77], [3.308, 9.922, 7.343], [6.069, 2.393, 14.039], [5.055, 7.336, 6.181], [0.477, 9.352, 9.856], [9.045, 7.456, 9.284], [6.259, 5.763, 9.83], [8.419, 1.857, 12.337], [9.399, 8.964, 9.738], [3.628, 4.676, 11.57], [1.452, 8.335, 6.44], [1.031, 9.946, 8.44], [2.589, 7.298, 10.101], [2.334, 2.156, 10.619], [5.306, 8.948, 5.958], [3.033, 5.895, 10.77], [6.792, 6.956, 12.027], [5.923, 6.235, 5.316], [10.247, 4.506, 8.625], [1.723, 9.815, 7.018], [6.281, 4.722, 5.887], [6.855, 5.044, 7.376], [4.933, 3.802, 5.959], [8.547, 2.899, 7.295], [9.44, 5.187, 6.222], [0.447, 2.175, 7.888], [0.943, 2.064, 6.319], [4.836, 10.209, 6.916], [2.318, 2.454, 12.229], [4.823, 3.334, 13.787], [2.455, 0.22, 17.24], [0.687, 9.382, 17.664], [0.655, 6.436, 22.811], [0.65, 8.878, 22.872], [9.405, 2.49, 22.45], [2.401, 6.486, 20.852], [4.15, 6.435, 22.809], [2.402, 1.238, 20.868], [2.401, 7.732, 22.441], [4.231, 4.078, 17.403], [2.416, 8.248, 17.209], [9.401, 9.21, 21.059], [4.14, 0.129, 19.282], [5.904, 2.49, 22.45], [9.26, 2.908, 17.057], [5.893, 1.532, 18.772], [2.515, 9.777, 12.956], [2.444, 6.688, 18.656], [5.898, 6.49, 20.852], [5.737, 0.165, 17.278], [0.654, 5.073, 21.334], [2.402, 3.956, 21.053], [7.653, 8.878, 22.874], [0.652, 3.635, 22.869], [7.652, 2.656, 19.06], [9.402, 7.734, 22.443], [5.995, 5.393, 17.199], [2.966, 5.711, 16.921], [7.643, 5.352, 19.229], [2.35, 3.129, 17.2], [5.966, 2.877, 17.16], [9.412, 6.76, 18.679], [4.152, 10.325, 21.35], [0.663, 7.877, 19.005], [9.405, 6.486, 20.855], [0.452, 4.087, 17.221], [7.653, 10.326, 21.353], [5.904, 3.961, 21.055], [7.653, 1.193, 22.827], [2.403, 2.488, 22.45], [0.652, 10.325, 21.351], [9.406, 3.956, 21.051], [7.656, 5.072, 21.332], [0.656, 1.191, 22.827], [4.15, 8.876, 22.871], [9.376, 1.522, 18.73], [4.153, 1.19, 22.826], [4.15, 2.631, 18.909], [4.152, 5.306, 19.145], [0.688, 0.11, 19.236], [0.725, 5.353, 18.883], [5.903, 9.214, 21.063], [7.656, 3.635, 22.865], [5.903, 1.242, 20.868], [5.901, 7.732, 22.441], [4.128, 7.841, 19.144], [7.612, 9.418, 17.436], [7.691, 7.852, 18.826], [4.152, 5.072, 21.334], [2.401, 9.211, 21.06], [7.628, 9.644, 15.452], [9.403, 1.237, 20.869], [9.541, 8.156, 17.046], [7.65, 6.438, 22.805], [7.614, 0.124, 19.142], [2.355, 1.637, 18.716], [0.564, 2.618, 18.866], [5.776, 8.206, 17.226], [4.152, 3.633, 22.866], [7.604, 4.091, 17.622], [4.114, 9.301, 17.807], [5.913, 6.736, 18.71], [8.447, 0.504, 13.93], [7.528, 4.152, 11.347], [8.974, 7.438, 14.584], [2.595, 5.501, 14.772], [9.489, 0.133, 17.278], [0.719, 4.85, 15.389], [9.165, 5.455, 17.148], [4.694, 0.366, 14.852], [4.699, 4.721, 12.822]]}, "structure_after_r2SCAN": {"cell_angstrom": [10.5, 10.5, 28.0], "elements": "O Si O Si O O Si Si O Si O Si O O O O Si O O O O Si Si O O O Si O O O O O Si O O O O Si O O O O Si O O Si Si Si O O O Si O O Si O O O O O O Si Si O O O O O Si Si Si Si O Hf O O Hf O O O Hf Hf O O O Hf O Hf O Hf O O Hf O O O O Hf O O O O O Hf Hf O O Hf Hf O O Hf Hf O Hf O O Hf O O O O O O O O Hf O Hf O Hf O O O O O O Hf O O O Hf Hf Hf Dy O Ra Dy O O O Ra O", "tags": "001110000111110001010111100110010101011101101011111100110110000000000011112222222112121111212222121111112121222222222121111222211122121211112111111111111", "positions_angstrom": [[10.264, 2.8, 5.403], [2.263, 7.018, 6.948], [2.851, 7.414, 13.248], [7.983, 2.496, 11.011], [3.661, 8.347, 10.795], [3.798, 2.827, 8.192], [10.419, 5.594, 7.443], [8.931, 3.667, 5.912], [3.517, 6.931, 5.944], [3.605, 8.537, 12.429], [4.504, 0.991, 10.044], [3.749, 2.394, 9.762], [3.874, 4.17, 14.987], [6.319, 9.457, 10.64], [2.628, 7.058, 8.528], [5.298, 7.05, 7.768], [6.586, 6.3, 8.361], [1.299, 1.57, 12.971], [7.691, 7.498, 8.426], [8.826, 6.365, 10.464], [1.378, 5.684, 6.764], [1.245, 10.446, 12.651], [6.622, 8.577, 12.004], [9.213, 2.546, 9.93], [10.742, 9.778, 13.7], [4.754, 1.205, 6.251], [3.985, 2.627, 6.588], [6.92, 1.557, 10.142], [0.69, 10.403, 11.112], [5.816, 10.239, 8.222], [1.142, 0.468, 6.033], [5.19, 8.749, 12.841], [9.658, 3.0, 8.473], [3.806, 2.476, 12.943], [2.437, 2.69, 6.04], [2.132, 4.151, 12.271], [10.167, 6.987, 8.22], [7.408, 5.699, 10.981], [4.278, 3.75, 10.493], [7.906, 9.159, 12.724], [7.506, 3.908, 5.126], [1.144, 8.003, 10.382], [5.956, 0.29, 9.765], [3.308, 9.922, 7.343], [6.143, 3.072, 13.946], [5.055, 7.336, 6.181], [0.474, 9.405, 9.874], [9.053, 7.469, 9.275], [6.293, 5.72, 9.814], [8.35, 1.767, 12.366], [9.41, 8.976, 9.732], [3.502, 4.762, 11.487], [1.452, 8.335, 6.44], [1.031, 9.946, 8.44], [2.592, 7.372, 10.076], [2.363, 2.15, 10.611], [5.306, 8.948, 5.958], [2.828, 5.942, 10.716], [6.872, 6.899, 11.994], [5.923, 6.235, 5.316], [10.247, 4.506, 8.625], [1.723, 9.815, 7.018], [6.281, 4.722, 5.887], [6.855, 5.044, 7.376], [4.933, 3.802, 5.959], [8.547, 2.899, 7.295], [9.44, 5.187, 6.222], [0.447, 2.175, 7.888], [0.943, 2.064, 6.319], [4.836, 10.209, 6.916], [2.339, 2.525, 12.208], [4.751, 3.708, 13.7], [2.144, 0.482, 16.914], [0.405, 9.656, 17.275], [0.368, 6.716, 22.457], [0.363, 9.158, 22.518], [9.117, 2.77, 22.096], [2.114, 6.765, 20.498], [3.863, 6.715, 22.455], [2.115, 1.518, 20.514], [2.114, 8.011, 22.087], [3.943, 4.337, 17.144], [2.114, 8.498, 16.842], [9.114, 9.49, 20.705], [3.847, 0.387, 18.921], [5.616, 2.77, 22.096], [9.002, 3.2, 16.741], [5.606, 1.784, 18.427], [2.821, 9.966, 12.728], [2.146, 6.998, 18.33], [5.611, 6.769, 20.498], [5.462, 0.422, 16.947], [0.367, 5.352, 20.98], [2.114, 4.236, 20.699], [7.365, 9.158, 22.52], [0.365, 3.914, 22.515], [7.383, 2.903, 18.723], [9.114, 8.014, 22.089], [5.697, 5.653, 16.88], [2.635, 5.952, 16.645], [7.361, 5.617, 18.88], [2.044, 3.398, 16.895], [5.669, 3.142, 16.88], [9.118, 7.05, 18.345], [3.865, 10.604, 20.996], [0.37, 8.165, 18.65], [9.117, 6.766, 20.501], [0.188, 4.36, 16.938], [7.366, 10.606, 20.999], [5.616, 4.24, 20.701], [7.366, 1.472, 22.473], [2.115, 2.768, 22.096], [0.365, 10.604, 20.997], [9.118, 4.236, 20.697], [7.368, 5.352, 20.978], [0.368, 1.471, 22.473], [3.863, 9.156, 22.517], [9.107, 1.77, 18.346], [3.866, 1.47, 22.472], [3.853, 2.884, 18.605], [3.872, 5.6, 18.828], [0.36, 0.379, 18.867], [0.415, 5.634, 18.569], [5.616, 9.494, 20.709], [7.368, 3.915, 22.511], [5.615, 1.522, 20.514], [5.614, 8.012, 22.087], [3.835, 8.136, 18.756], [7.324, 9.648, 17.077], [7.388, 8.114, 18.494], [3.864, 5.352, 20.98], [2.114, 9.491, 20.706], [7.345, 10.025, 15.136], [9.116, 1.517, 20.515], [9.224, 8.428, 16.715], [7.363, 6.718, 22.451], [7.386, 0.375, 18.754], [2.058, 1.891, 18.374], [0.272, 2.9, 18.553], [5.5, 8.473, 16.856], [3.864, 3.913, 22.512], [7.312, 4.333, 17.302], [3.813, 9.596, 17.409], [5.613, 7.018, 18.356], [8.817, 0.321, 13.868], [7.612, 4.124, 11.333], [8.998, 7.01, 14.422], [2.384, 5.72, 14.514], [9.286, 0.458, 16.786], [0.419, 5.181, 15.072], [8.87, 5.733, 16.806], [5.132, 0.632, 14.382], [4.539, 5.034, 12.7]]}, "notes_on_the_results": {"known_limit": "Where our DFT code holds a lanthanide's 4f shell in the core, it uses pslibrary's PAW files with an added f projector. That projector was set by agreement with VASP, so a repeat in VASP isn't wholly independent. "}, "run_times": ["melt and quench of 2 cells with the learned potential PET-MAD, 64 runs (153 atoms): 2,595 to 5,361 s each on 4 vCPUs (AMD EPYC, Intel Xeon).", "r²SCAN relaxation in our DFT code, 128 runs (153 atoms): 208 to 2,687 s each on 16 vCPUs (AMD EPYC, Intel Xeon).", "HSE06 single point in our DFT code, 4 runs (153 atoms): 413 to 945 s each on 16 vCPUs (AMD EPYC, Intel Xeon)."]}